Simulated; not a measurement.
{"formula": "Sr6Y2Al4O15", "space_group": "C2", "property": "point defect", "of": {"defect": "Al on Y's site"}, "method": {"name": "HSE06 supercell at one k-point, with the atoms held where r²SCAN left them after a search in PBEsol, and corrected for its size", "program": "VASP 6.6.1, with our DFT code for the band gap and the permittivities, and pydefect 0.10.1 for the correction", "known_error": "This sort of defect wasn't checked systematically, but donors' levels deeper than 0.1 eV were 0.3 eV from measured ones on average, and anion vacancies' 0.5 eV."}, "notes": ["Charges from +4 to −2 were calculated, in a supercell of 81 atoms whose images lie 9.6 Å apart. There, at one k-point, VASP relaxed 21 defect structures with PBEsol, and then, with r²SCAN, the best at each charge that the defect held. A relaxation stops, often at its first step in the second functional, once it is predicted to gain under 4 meV more in the first or 8 meV in the second, and that gain is counted. One that runs out of steps may have up to 50 meV left. The size correction (after Kumagai and Oba) uses a static permittivity of 12 to 21 by axis.", "The remaining notes are on the crystal's structure and ground state.", "The gap in r²SCAN is typically 20 to 30% too narrow, by our tests."], "caution": "Some of these results are doubtful; see the notes after them.", "values": {"host_band_gap_eV": 5.72, "stable_charges": null, "transition_levels": [{"charges": "+2/+1", "above_valence_band_eV": null, "below_conduction_band_eV": null}, {"charges": "+1/0", "above_valence_band_eV": null, "below_conduction_band_eV": null}, {"charges": "0/-2", "above_valence_band_eV": 5.33, "below_conduction_band_eV": 0.39}]}, "structure": {"cell": {"a": 17.58, "b": 5.733, "c": 7.697, "beta": 90.75}, "sites": [["Sr", "2a", 0, 0, 0], ["Sr", "2b", 0, 0.9351, 0.5], ["Sr", "4c", 0.1591, 0.5644, 0.9671], ["Sr", "4c", 0.1733, 0.5451, 0.5042], ["Y", "4c", 0.157, 0.0404, 0.2463], ["Al", "4c", 0.0131, 0.5004, 0.2267], ["Al", "4c", 0.1907, 0.0521, 0.7561], ["O", "2a", 0, 0.5037, 0], ["O", "4c", 0.0432, 0.2159, 0.272], ["O", "4c", 0.0706, 0.6136, 0.6918], ["O", "4c", 0.0883, 0.7039, 0.2589], ["O", "4c", 0.1371, 0.0324, 0.9481], ["O", "4c", 0.1592, 0.0398, 0.5372], ["O", "4c", 0.2399, 0.3199, 0.7667], ["O", "4c", 0.2393, 0.3293, 0.2269]], "relaxed_in": "r²SCAN", "starting_structure": "a calculated one from the Materials Project"}, "ground_state": {"method": "r²SCAN", "program": "our DFT code", "energy_above_hull_meV_per_atom": 0, "magnetic_order": "none"}, "notes_on_the_results": {"notes": ["VASP then ran HSE06 on five of the defect's structures and on the perfect cell, with the atoms held. Those are the states that were stable in r²SCAN or might become so, and the hybrid hasn't tested any other charge. The valence-band top is the perfect cell's highest level, moved by r²SCAN's step from its k-point to the true top, and the gap of 5.7 eV is HSE06's by our DFT code.", "The study in r²SCAN has these doubts. A hole traps itself beside it by 1.15 eV, and in the perfect crystal by 1.05 eV, so the defect hardly binds it, and the energy and levels at a charge of +1 aren't counted. Whether a charge more positive than 0 is stable isn't known, since that turns on an energy that this method can't give. The hybrid ran only on its structures, so a level beside a charge of +1 isn't settled here either.", "As the Fermi level rises through the gap, the defect's charge seems to go from +2 to +1, then 0, then −2. (+2/+1) isn't settled, and came out 0.76 eV above the valence-band top and 4.96 eV below the conduction-band bottom. (+1/0) isn't settled, and came out 0.76 eV above the valence-band top and 4.96 eV below the conduction-band bottom. (0/−2) lies 5.33 eV above the valence-band top and 0.39 eV below the conduction-band bottom. It takes more than one electron at once (negative U), and there the charge −1 lies 0.23 eV higher.", "Counting from the valence-band top, the study from r²SCAN's energies, in the same gap, has (+2/+1) unsettled at 0.07 eV; (+1/0) at 1.15 eV; (0/−2) at 5.38 eV. Not all of that study's levels are settled.", "At a charge of 0, it has 6 O at 1.91 to 2.21 Å, where Y had 6 O at 2.21 to 2.32 Å. At a charge of +1, with one unpaired electron and 92% of the atoms' spin on two O, it has 5 O at 1.80 to 2.04 Å, where Y had 6 O at 2.21 to 2.32 Å, and lies 0.4 Å off the site, and one O atom has moved 1.0 Å away from the defect's site. At a charge of −2, it has 5 O at 1.78 to 2.18 Å, where Y had 6 O at 2.21 to 2.32 Å, and lies 0.4 Å off the site, and 2 O atoms have moved 0.8 to 0.9 Å off their sites. At a charge of +2, it has 5 O at 1.76 to 2.39 Å, where Y had 6 O at 2.21 to 2.32 Å, and lies 0.7 Å off the site, and one O atom has moved 1.5 Å towards the defect's site.", "At a charge of +2, HSE06 leaves a force of 0.9 eV/Å, net of any in the perfect cell, on an atom, so that state might gain up to some tenths of an eV by relaxing. The study in r²SCAN traps a hole 1.15 eV from the valence-band top, at a charge of +1. Methods can differ by half an eV or more on such a carrier, even on one structure.", "An electron that might trap itself beside it wasn't sought. This Al has its usual valence at a charge of 0, so at −2 the last electrons may be trapped on the host's atoms beside it. Places off the site weren't searched at a charge of 0, and so small an ion may lie lower at one. This Al has no valence electron left to give once the defect's charge is 0, so at +2 the further holes are on the host's atoms, some of which may have formed a new bond. Only the nearest neighbours are listed, so longer bonds may be left out.", "HSE06 often makes so wide a gap too narrow, by a few tenths of an eV or, in the widest, by over 2 eV, so levels may lie further from one edge or both than is given, and one just inside the true gap may be missed."]}, "run_times": {"this_property": ["Our DFT code, r²SCAN single point (27 atoms, 24 k-points): 18 s on 4 vCPUs (Intel Xeon).", "Our DFT code, HSE06 single point with band energies (27 atoms, 15 k-points, bands at 3 k-points): 6.9 min on 16 vCPUs (Intel Xeon).", "Our DFT code, r²SCAN single point with band energies (27 atoms, 50 k-points, bands at 4 k-points): 35 s on 16 vCPUs (Intel Xeon).", "Our DFT code, r²SCAN DFPT Γ-point phonons, permittivity and Born charges with their ground state (27 atoms, 24 k-points, 48-point k-mesh for the field's response in a reduced basis): 33 min on 16 vCPUs (Intel Xeon).", "pydefect, finite-size charge corrections, 36 runs: 2 to 7 s each on 4 vCPUs, summing to 1.7 min.", "Its runs, timed or not, include those on the perfect crystal, and the semilocal search for the defect's structures."]}}